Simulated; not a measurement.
{"formula": "MgMnSn", "space_group": "P4/nmm", "property": "relaxed structure and formation energy", "method": {"name": "r²SCAN", "program": "dft", "known_error": "On magnetic metals in our tests, it missed measured formation enthalpies by 0.08 eV per atom and volumes by 2% on average. Its competing phases and elements may have used any of our builds. Put on one zero, their energies agreed within 0.13 meV per atom in nine of ten, but about one magnetic run in fifty ended in another state."}, "notes": ["A learned potential took the relaxation's first steps, and DFT finished it. No distortion of lower symmetry was looked for, except any that an order of spins or orbitals brings, so the crystal may be unstable against one.", "The values with spin–orbit coupling rest on a further run, with no atom moved and the spins started along c. All the others leave it out.", "The hull is built from a list of measured and predicted phases of these elements, in the same method. Most of those were relaxed by a learned potential and then loosely by DFT, which in a few left the potential's cell as it was.", "In our tests the cohesive energies of 22 transition metals missed by 0.4 eV per atom on average, and a compound carries its elements' errors in proportion.", "The states at the Fermi level are averaged over about 0.1 eV.", "Our list of phases has no other structure of this formula, so none was compared.", "r²SCAN puts grey tin, the reference for Sn, about 0.1 eV per atom too far below white tin, the metal (against the real difference in Mehl et al., arXiv:2010.07168). So a metal's formation energy can be about 0.1 eV too high for each Sn atom, as our fit to measured intermetallics also finds, with a wide scatter. That changes its energy above the hull only where elemental Sn is a competing phase.", "r²SCAN can give a metal moments that are too large, or that the real one lacks, and can choose the wrong order.", "r²SCAN's large moments on Mn made several metals' volumes over 5% too large in our tests."], "structure": {"origin_choice": 2, "cell": {"a": 4.281, "c": 6.859}, "sites": [["Mg", "2c", 0.25, 0.25, 0.3176], ["Mn", "2a", 0.75, 0.25, 0], ["Sn", "2c", 0.25, 0.25, 0.7433]], "relaxed_in": "r²SCAN", "before_relaxation": {"source": "a calculated one from the Alexandria database", "space_group": "P4/nmm", "origin_choice": 2, "cell": {"a": 4.272, "c": 6.72}, "sites": [["Mg", "2c", 0.25, 0.25, 0.3052], ["Mn", "2a", 0.75, 0.25, 0], ["Sn", "2c", 0.25, 0.25, 0.7423]]}}, "values": {"formation_energy_eV_per_atom": -0.166, "energy_above_hull_meV_per_atom": 0, "cohesive_energy_eV_per_atom": 2.9, "band_gap_eV": 0.0, "states_at_fermi_level_per_eV_per_atom": 0.35, "unenhanced_sommerfeld_coefficient_mJ_per_K2_per_mol_of_atoms": 0.83, "density_g_per_cm3": 5.23, "volume_Å3_per_atom": 20.95, "magnetic_order": "antiferromagnetic", "kind_of_order_is_decided_in_this_method": true, "net_moment_μB_per_formula_unit": 0.0, "formation_energy_with_spin_orbit_eV_per_atom": -0.167, "band_gap_with_spin_orbit_eV": 0.0, "states_at_fermi_level_with_spin_orbit_per_eV_per_atom": 0.34, "dimensions_of_bonding": 3, "is_polar": false, "nearest_neighbours_Å": {"Mn–Sn": 2.77, "Mg–Sn": 2.92}, "neighbours": {"Mg": "5 Sn (1 at 2.92 and 4 at 3.06 Å) and 4 Mn at 3.05 Å", "Mn": "4 Sn at 2.77 Å, 4 Mn at 3.03 Å and 4 Mg at 3.05 Å", "Sn": "4 Mn at 2.77 Å and 5 Mg (1 at 2.92 and 4 at 3.06 Å)"}, "shortest_distances_of_other_pairs_Å": {"Mg–Mg": 3.93}, "lowest_mixture_of_other_formulas": [{"formula": "Mg2Sn", "space_group": "Fm-3m", "share_of_atoms": 0.5, "formation_energy_eV_per_atom": -0.26, "structure_is_from": "the Materials Project"}, {"formula": "Mn3Sn2", "space_group": "Pnma", "share_of_atoms": 0.278, "formation_energy_eV_per_atom": -0.062, "structure_is_from": "the Materials Project"}, {"formula": "Mn3Sn", "space_group": "Pm-3m", "share_of_atoms": 0.222, "formation_energy_eV_per_atom": -0.056, "structure_is_by_analogy": true}], "energy_above_that_mixture_meV_per_atom": -6}, "notes_on_the_results": {"notes": ["The formation energy is relative to hcp Mg, antiferromagnetic δ-Mn (lower in r²SCAN than its usual form) and grey Sn.", "The Mn₃Sn in the mixture lies 17 meV per atom below a measured form, which is in space group P6_3/mmc (COD 1522909).", "The relaxed crystal is itself among the listed phases, one built by analogy with a form of MgMnGe."]}, "run_times": {"relaxation_and_ground_state": ["The learned potential PET-OMat, first guess at the structure, which DFT may not use (6 atoms): 8 s on 4 vCPUs (AMD EPYC).", "r²SCAN single point, 9 runs (spin-polarised): from 6 s (6 atoms, 72 k-points) to 26 s (6 atoms, 640 k-points) on 4 vCPUs (Intel Xeon), summing to 2.2 min.", "r²SCAN single point, 2 runs (12 atoms, 128 k-points, spin-polarised, light settings): 7 to 11 s each on 16 vCPUs (Intel Xeon).", "r²SCAN relaxation, 2 runs (6 atoms, spin-polarised): 13 s (384 k-points, 6 steps) and 14 s (294 k-points, 5 steps) on 16 vCPUs (Intel Xeon).", "r²SCAN single point with band energies (6 atoms, 640 k-points, bands at 179 k-points, spin-polarised): 14 s on 16 vCPUs (Intel Xeon).", "r²SCAN single point with density of states (6 atoms, 245 k-points, 1,960-point k-mesh for the density of states, spin-polarised): 10 s on 16 vCPUs (Intel Xeon).", "r²SCAN+SOC single point with density of states (6 atoms, 245 k-points, 1,960-point k-mesh for the density of states): 25 s on 16 vCPUs (Intel Xeon).", "Together these used 34 vCPU-minutes."]}}